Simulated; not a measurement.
{"formula": "ZrRhCuAl", "space_group": "F-43m", "property": "orbital make-up of the electronic states", "method": {"name": "r²SCAN, with Löwdin's projections of the states", "program": "our DFT code", "known_error": "In our tests on 61 crystals, our DFT code and VASP agreed within 0.05 eV on a centre and 1 point on a share nine times in ten, but another choice of orbitals often changes a share by 10 to 60% of itself, and typically moves a centre by 0.1 eV, or by 0.3 for an early metal's d and 0.7 for a metal's p."}, "notes": ["Our DFT code projects the states on free atoms' orbitals, made orthogonal by Löwdin's method, and our own script averages over energy, so counts and shares are approximate.", "A shell's centre is the mean energy of the middle 80% of its filled states, over all its element's atoms, and its marks are the means around their 10% and 90% points. Its count includes its share of the bonds, so a formally empty shell has one too.", "Energies are from the Fermi level, and states are counted down to −12 eV, or −17 for Zr 4d and Al 3p. A shell may have gaps between its marks, so its centre is a mean and needn't be a level. Weight in a distant band can pull a mark far out, and the centre too.", "Densities of states are of both spins, and are converged to about 5%, except beside narrow peaks and in dips. Those at the Fermi level are averaged over about 0.1 eV, so beside a steep edge they take in its tail.", "The rest of the states lies in shells that aren't named, such as most elements' outer s, or in no orbital, as between the atoms. Most metals' empty p shells aren't projected on, so their neighbours' counts and shares take in part of that weight."], "values": {"filled_shells": {"Zr 4d": {"electrons_per_atom": 3.1, "centre_eV": -2.74, "lower_mark_eV": -5.5, "upper_mark_eV": -0.3}, "Rh 4d": {"electrons_per_atom": 8.4, "centre_eV": -2.89, "lower_mark_eV": -4.6, "upper_mark_eV": -1.4}, "Cu 3d": {"electrons_per_atom": 9.7, "centre_eV": -3.47, "lower_mark_eV": -4.3, "upper_mark_eV": -2.3}, "Al 3p": {"electrons_per_atom": 2.5, "centre_eV": -3.13, "lower_mark_eV": -5.6, "upper_mark_eV": -0.5}}, "states_at_the_fermi_level_per_eV_per_atom": 0.64, "mean_states_per_eV_per_atom_in_ranges_from_the_fermi_level": {"−1.5 to 0 eV": 0.55, "−0.3 to 0 eV": 0.67, "0 to 0.3 eV": 0.67, "0 to 1.5 eV": 0.32}, "shares_at_the_fermi_level_percent": {"Zr 4d": 42, "Rh 4d": 20, "Al 3p": 19, "Cu 3d": 11, "the rest": 9}, "states_at_the_fermi_level_per_eV_per_atom_of_its_element": {"Zr 4d": 1.08, "Rh 4d": 0.5, "Cu 3d": 0.27, "Al 3p": 0.48}}, "structure": {"cell": {"a": 6.272}, "sites": [["Zr", "4a", 0, 0, 0], ["Rh", "4c", 0.25, 0.25, 0.25], ["Cu", "4d", 0.75, 0.75, 0.75], ["Al", "4b", 0.5, 0.5, 0.5]], "relaxed_in": "r²SCAN", "starting_structure": "a calculated one from the Open Quantum Materials Database"}, "ground_state": {"method": "r²SCAN", "program": "our DFT code", "energy_above_hull_meV_per_atom": 61, "magnetic_order": "none"}, "notes_on_the_results": {"notes": ["Within 1.5 eV of the Fermi level the density of states, per eV and atom and averaged over about 0.1 eV, is highest (0.78) at −0.95 eV. It stays above half of that from −1.13 to +0.38 eV. Within 1.5 eV of the Fermi level it is lowest (0.12) at +0.55 eV."]}, "run_times": {"this_property": ["Our DFT code, r²SCAN single point with density of states (4 atoms, 10×10×10 k-mesh, 18×18×18 k-mesh for the density of states): 19 s on 4 vCPUs (AMD EPYC)."]}}